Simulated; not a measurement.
{"material": "amorphous SiO₂/largely crystalline HfO₂ with an oxide layer of 75% La and 25% B", "family": "dipole layers between amorphous silica and largely crystalline hafnia", "design": {"dopant": "B", "codopant": "La", "share": 75}, "added_cations_1e14_per_cm2": {"B": 1.81, "La": 5.44}, "method": "Learned potentials made this structure. NEP89 quenched the two films, and PET-MAD relaxed them, and then, with every mass set to 25 u, melted the middle of the stack at 5000 K, held it at 3200 K for 4.5 ps, cooled it to 1400 K in 9 ps and then to 100 K, and relaxed it. r²SCAN at 500 eV (PAW, Γ point, dipole correction) then relaxed it for up to 12 steps, towards 0.12 eV/Å. Atoms tagged 0 stayed where the potentials put them, and those tagged 2 moved as one body. The undoped stacks' and crystalline oxides' values were calculated beforehand in the DFT code, with the same PAW files. A threshold shift is the vacuum step of a blank, which is the same stack with a layer of HfO₂, less this stack's.", "check_against_measurements": "This method missed its check: for six elements, differences between mean shifts were 0.32 V off, where 0.25 was allowed and predicting no change gives 0.44. That supports a large change's direction, and not its size. The other quantities are unchecked.", "limits": "There is no silicon channel, gate metal or fixed charge, and the layer was put at the interface by hand. The potentials have no explicit long-range electrostatics. PET-MAD's energies favour large dipoles more than r²SCAN's do, so it probably exaggerates differences between layers. The slab's free faces can set its gap. The melt's height is fixed by an assumed volume for each oxide, which the added thickness mostly repeats.", "note": "This is one small glass. Its step scatters from glass to glass by 0.6 to 1.2 V, depending on the layer, so only the mean of many is a prediction. A state's shares are as the DFT code divides it among the atoms, and another division would give other shares.", "zero_of_the_shifts": "The blank only adds HfO₂ to HfO₂, which should shift nothing, yet its vacuum step lies 0.26 ± 0.05 V from that of the stack with no layer, for an unknown cause. So the zero of these shifts is unsure by about that much, and those from the blank were mostly more negative than the measured ones.", "threshold_shift_of_all_cells_V": {"mean": -0.609, "standard_error": 0.068, "cells": 127, "mean_from_the_stack_with_no_layer": -0.345}, "r2SCAN": {"vacuum_step_hafnia_less_silica_eV": -0.876, "slab_gap_eV": 4.471, "highest_filled_state_shares": {"O": 0.93, "Si": 0.0, "Hf": 0.03, "B": 0.0, "La": 0.03}, "lowest_empty_state_shares": {"O": 0.4, "Si": 0.0, "Hf": 0.6, "B": 0.0, "La": 0.0}, "threshold_shift_V": -0.52, "largest_force_left_eV_per_angstrom": 0.093, "dopants": {"B": {"effective_coordination_number": 2.49, "oxygen_bond_angstrom": 1.318, "share_of_its_oxygens_on_Si": 0.0, "share_of_its_oxygens_on_Hf": 0.6}, "La": {"effective_coordination_number": 5.47, "oxygen_bond_angstrom": 2.425, "share_of_its_oxygens_on_Si": 0.42, "share_of_its_oxygens_on_Hf": 0.5}}, "Si_O_Si_bridges": 43, "oxygens_on_one_Si": 10, "O_O_bonds": 0}, "structure_from_the_learned_potentials": {"cell_angstrom": [10.5, 10.5, 29.0], "elements": "O O Si O Si O O O O O Si Si O O O O O O O Si O O Si O O O O O Si O O O O Si O Si O Si O O Si O O O Si O O O Si O Si Si Si Si Si O O O O O O O O O Si Si Si Si O Si O Si O O O Hf O O O O O O O Hf Hf O O O O O Hf Hf O O O O O O Hf Hf O O Hf O Hf O O Hf Hf O Hf Hf O O Hf O Hf O O Hf O O O O O O Hf O Hf O O Hf O O O Hf O Hf Hf O O Hf Hf O B O O B O O La O O La O O La La O O O O La La", "tags": "11101100100001111100010011001010101110101001101101000000001100000111111121221212111222211121221111211111122112211222122221212222112211121122211211111111111111111111", "positions_angstrom": [[2.579, 4.061, 12.045], [10.188, 4.233, 9.348], [2.231, 0.56, 9.454], [2.556, 7.418, 8.643], [4.144, 3.72, 12.423], [10.379, 0.996, 16.083], [2.048, 0.667, 7.816], [3.734, 3.728, 5.882], [1.745, 9.536, 9.716], [0.396, 8.59, 7.598], [4.088, 7.032, 8.292], [5.14, 9.681, 6.763], [4.251, 5.845, 7.205], [3.767, 6.563, 16.149], [5.143, 10.246, 11.918], [9.346, 7.615, 12.337], [0.266, 7.556, 10.088], [0.831, 6.042, 12.026], [7.866, 5.01, 7.493], [4.957, 4.532, 6.566], [5.914, 10.472, 7.965], [8.255, 10.484, 9.237], [1.022, 4.642, 8.456], [4.654, 8.32, 7.502], [9.239, 4.4, 11.941], [6.458, 8.891, 10.149], [7.579, 8.41, 7.794], [7.849, 2.363, 8.232], [9.04, 3.855, 10.471], [9.134, 9.117, 5.721], [2.629, 0.171, 14.036], [1.551, 3.405, 7.544], [7.532, 4.241, 9.857], [1.189, 8.236, 8.946], [9.445, 9.957, 13.953], [0.365, 7.622, 11.724], [5.468, 7.493, 12.051], [7.139, 3.821, 8.312], [3.17, 6.557, 11.456], [9.204, 5.132, 5.35], [2.086, 5.375, 11.239], [6.347, 9.361, 5.688], [3.873, 10.435, 6.09], [2.046, 5.046, 9.65], [6.12, 8.936, 11.724], [7.524, 7.031, 5.607], [5.078, 4.844, 11.682], [1.487, 1.416, 10.574], [2.306, 0.413, 6.232], [3.863, 0.705, 9.753], [7.704, 5.474, 5.944], [7.001, 9.549, 8.788], [0.225, 5.644, 5.738], [2.143, 3.384, 6.002], [7.676, 8.526, 6.168], [5.615, 3.677, 7.783], [6.231, 4.824, 5.538], [2.024, 1.841, 5.499], [4.957, 6.581, 9.585], [8.969, 2.184, 10.591], [0.423, 7.21, 5.282], [0.58, 5.734, 7.331], [1.295, 9.807, 5.566], [1.266, 4.502, 5.173], [0.193, 8.676, 6.006], [4.743, 6.355, 11.172], [8.675, 8.594, 13.487], [7.886, 1.504, 9.612], [1.206, 8.71, 12.517], [5.824, 9.421, 16.756], [6.398, 1.448, 10.308], [4.952, 1.03, 10.878], [9.154, 6.924, 21.992], [0.585, 3.038, 19.56], [7.405, 9.677, 23.766], [5.657, 8.388, 23.386], [4.546, 9.554, 15.807], [2.159, 4.404, 21.802], [3.932, 5.531, 20.132], [3.908, 1.994, 23.825], [7.197, 1.938, 16.281], [4.023, 0.277, 20.101], [0.422, 8.336, 19.588], [9.161, 3.146, 23.39], [0.406, 0.56, 22.292], [5.662, 4.396, 21.806], [0.41, 1.994, 23.819], [8.926, 5.472, 18.109], [5.656, 0.086, 17.996], [8.158, 4.009, 15.233], [9.155, 8.389, 23.385], [9.207, 4.178, 19.65], [3.902, 9.678, 23.76], [7.406, 7.237, 23.813], [7.442, 3.075, 20.0], [4.006, 8.222, 19.791], [0.279, 0.327, 20.082], [7.392, 5.56, 20.172], [7.406, 5.805, 22.286], [9.189, 9.356, 19.656], [7.369, 0.308, 20.103], [9.071, 2.713, 18.167], [7.41, 6.754, 18.507], [9.088, 0.154, 18.054], [2.091, 4.372, 19.758], [3.904, 7.239, 23.812], [3.906, 4.434, 23.758], [0.27, 1.492, 18.233], [9.262, 9.613, 16.083], [0.402, 9.68, 23.757], [3.905, 5.807, 22.286], [5.63, 4.184, 19.694], [3.765, 2.119, 16.415], [7.41, 1.992, 23.827], [3.907, 0.56, 22.298], [0.408, 4.435, 23.754], [3.968, 1.52, 18.285], [5.66, 9.647, 21.808], [2.157, 6.927, 21.988], [5.661, 3.142, 23.393], [2.159, 1.674, 22.004], [7.299, 9.125, 12.783], [5.656, 6.921, 21.996], [8.824, 8.156, 17.807], [2.154, 9.65, 21.802], [9.159, 4.399, 21.803], [2.159, 3.146, 23.388], [5.66, 1.671, 22.011], [3.919, 6.769, 18.154], [2.465, 8.195, 17.88], [9.157, 1.675, 22.006], [7.408, 0.558, 22.299], [0.366, 5.52, 20.137], [5.724, 5.563, 18.195], [7.192, 9.697, 16.023], [2.155, 8.391, 23.382], [7.377, 8.23, 19.929], [5.635, 9.367, 19.783], [0.406, 5.809, 22.28], [7.411, 4.433, 23.761], [9.15, 9.65, 21.806], [7.419, 1.647, 18.524], [2.18, 9.396, 19.565], [0.407, 7.239, 23.808], [0.505, 2.185, 15.674], [1.043, 2.861, 16.774], [2.137, 0.487, 18.242], [7.706, 2.983, 15.785], [4.265, 3.595, 14.005], [0.61, 2.661, 14.408], [9.731, 5.289, 13.966], [8.672, 7.7, 14.826], [4.48, 2.2, 11.912], [4.546, 1.128, 14.53], [0.497, 8.706, 16.161], [1.025, 5.919, 15.291], [2.741, 4.397, 15.752], [2.489, 8.368, 15.133], [2.363, 5.36, 18.033], [5.699, 2.665, 18.334], [5.786, 8.109, 17.774], [3.599, 3.037, 19.517], [0.368, 6.842, 17.627], [0.864, 0.71, 12.738]]}, "structure_after_r2SCAN": {"cell_angstrom": [10.5, 10.5, 29.0], "elements": "O O Si O Si O O O O O Si Si O O O O O O O Si O O Si O O O O O Si O O O O Si O Si O Si O O Si O O O Si O O O Si O Si Si Si Si Si O O O O O O O O O Si Si Si Si O Si O Si O O O Hf O O O O O O O Hf Hf O O O O O Hf Hf O O O O O O Hf Hf O O Hf O Hf O O Hf Hf O Hf Hf O O Hf O Hf O O Hf O O O O O O Hf O Hf O O Hf O O O Hf O Hf Hf O O Hf Hf O B O O B O O La O O La O O La La O O O O La La", "tags": "11101100100001111100010011001010101110101001101101000000001100000111111121221212111222211121221111211111122112211222122221212222112211121122211211111111111111111111", "positions_angstrom": [[2.562, 4.104, 12.067], [10.173, 4.224, 9.316], [2.211, 0.567, 9.436], [2.556, 7.418, 8.643], [4.143, 3.757, 12.364], [10.202, 1.072, 15.825], [2.048, 0.667, 7.816], [3.734, 3.728, 5.882], [1.725, 9.544, 9.724], [0.396, 8.59, 7.598], [4.088, 7.032, 8.292], [5.14, 9.681, 6.763], [4.251, 5.845, 7.205], [3.592, 6.585, 15.834], [5.032, 10.278, 11.847], [9.221, 7.642, 12.153], [0.237, 7.527, 10.027], [0.753, 6.031, 11.984], [7.866, 5.01, 7.493], [4.957, 4.532, 6.566], [5.914, 10.472, 7.965], [8.25, 10.472, 9.268], [1.022, 4.642, 8.456], [4.654, 8.32, 7.502], [9.187, 4.425, 11.887], [6.364, 8.888, 10.095], [7.579, 8.41, 7.794], [7.849, 2.363, 8.232], [9.024, 3.859, 10.434], [9.134, 9.117, 5.721], [2.494, 0.248, 13.811], [1.551, 3.405, 7.544], [7.509, 4.241, 9.847], [1.189, 8.236, 8.946], [9.338, 9.985, 13.753], [0.28, 7.596, 11.658], [5.375, 7.541, 12.045], [7.139, 3.821, 8.312], [3.112, 6.58, 11.445], [9.204, 5.132, 5.35], [2.035, 5.388, 11.236], [6.347, 9.361, 5.688], [3.873, 10.435, 6.09], [2.038, 5.041, 9.65], [6.005, 8.973, 11.656], [7.524, 7.031, 5.607], [5.068, 4.885, 11.639], [1.452, 1.475, 10.49], [2.306, 0.413, 6.232], [3.841, 0.726, 9.68], [7.704, 5.474, 5.944], [7.001, 9.549, 8.788], [0.225, 5.644, 5.738], [2.143, 3.384, 6.002], [7.676, 8.526, 6.168], [5.615, 3.677, 7.783], [6.231, 4.824, 5.538], [2.024, 1.841, 5.499], [4.944, 6.588, 9.584], [8.957, 2.188, 10.584], [0.423, 7.21, 5.282], [0.58, 5.734, 7.331], [1.295, 9.807, 5.566], [1.266, 4.502, 5.173], [0.193, 8.676, 6.006], [4.686, 6.387, 11.161], [8.57, 8.626, 13.308], [7.875, 1.501, 9.61], [1.101, 8.666, 12.485], [5.659, 9.438, 16.46], [6.383, 1.45, 10.286], [4.912, 1.063, 10.806], [8.947, 6.963, 21.673], [0.368, 3.089, 19.283], [7.198, 9.716, 23.446], [5.45, 8.427, 23.067], [4.386, 9.542, 15.504], [1.952, 4.443, 21.483], [3.726, 5.569, 19.817], [3.701, 2.033, 23.505], [6.954, 1.941, 15.978], [3.827, 0.302, 19.795], [0.24, 8.406, 19.305], [8.954, 3.184, 23.071], [0.199, 0.599, 21.972], [5.455, 4.435, 21.486], [0.203, 2.033, 23.5], [8.719, 5.51, 17.78], [5.459, 0.108, 17.68], [7.877, 4.06, 14.999], [8.948, 8.428, 23.065], [8.998, 4.225, 19.329], [3.695, 9.717, 23.441], [7.199, 7.276, 23.493], [7.239, 3.118, 19.695], [3.829, 8.249, 19.485], [0.048, 0.388, 19.793], [7.194, 5.598, 19.854], [7.199, 5.844, 21.967], [8.986, 9.394, 19.365], [7.162, 0.342, 19.795], [8.864, 2.759, 17.86], [7.216, 6.789, 18.198], [8.886, 0.214, 17.777], [1.889, 4.41, 19.446], [3.696, 7.278, 23.493], [3.699, 4.473, 23.438], [0.073, 1.54, 17.98], [9.098, 9.68, 15.877], [0.195, 9.719, 23.437], [3.698, 5.846, 21.967], [5.42, 4.223, 19.381], [3.533, 2.141, 16.16], [7.203, 2.031, 23.508], [3.7, 0.599, 21.979], [0.201, 4.474, 23.434], [3.763, 1.549, 18.012], [5.453, 9.686, 21.488], [1.95, 6.966, 21.669], [5.454, 3.182, 23.073], [1.952, 1.714, 21.684], [7.213, 9.211, 12.647], [5.449, 6.96, 21.676], [8.636, 8.213, 17.541], [1.947, 9.689, 21.483], [8.952, 4.438, 21.483], [1.952, 3.185, 23.069], [5.452, 1.71, 21.691], [3.733, 6.79, 17.82], [2.292, 8.223, 17.581], [8.95, 1.714, 21.687], [7.201, 0.596, 21.98], [0.166, 5.573, 19.803], [5.535, 5.588, 17.884], [7.025, 9.727, 15.725], [1.948, 8.43, 23.062], [7.176, 8.254, 19.641], [5.447, 9.389, 19.476], [0.198, 5.848, 21.961], [7.204, 4.472, 23.441], [8.943, 9.689, 21.486], [7.217, 1.691, 18.237], [2.012, 9.422, 19.256], [0.2, 7.278, 23.489], [0.362, 2.248, 15.453], [0.87, 2.925, 16.558], [1.931, 0.524, 17.969], [7.443, 3.014, 15.52], [4.314, 3.62, 13.931], [0.525, 2.726, 14.196], [9.477, 5.419, 13.875], [8.525, 7.712, 14.624], [4.442, 2.258, 11.798], [4.438, 1.156, 14.344], [0.318, 8.782, 15.939], [0.808, 5.972, 15.094], [2.531, 4.42, 15.449], [2.295, 8.424, 14.845], [2.185, 5.383, 17.712], [5.491, 2.692, 18.051], [5.617, 8.129, 17.462], [3.386, 3.071, 19.225], [0.193, 6.88, 17.373], [0.705, 0.784, 12.611]]}, "run_times": ["melt and quench of 2 cells with the learned potential PET-MAD, 64 runs (164 atoms): 2,073 to 5,187 s each on 4 vCPUs (AMD EPYC, Intel Xeon).", "r²SCAN relaxation, 127 runs (164 atoms): 141 to 1,256 s each on 16 vCPUs (AMD EPYC, Intel Xeon).", "HSE06 single point, 4 runs (164 atoms): 614 to 1,033 s each on 16 vCPUs (Intel Xeon)."]}